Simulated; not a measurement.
{"formula": "HgIn2Se4", "space_group": "I-4", "property": "an insulator's gap by self-consistent GW, with excitons in the screening", "method": {"name": "QSGW with the vertex, starting from the crystal as relaxed in r²SCAN+rVV10", "program": "VASP 6.6.1; our DFT code", "as_run": ["QSGW with the vertex, by VASP on top of our DFT code's G₀W₀, on the structure that r²SCAN+rVV10 relaxed in our DFT code, without spin–orbit coupling or phonons. Starting from HSE06, the levels and orbitals are iterated in both G and the screening, first plainly and then with the attraction between electrons and holes in the screening."], "by_quantity": ["band gap, least direct gap: QSGW with the vertex"], "in_general": "Quasiparticle self-consistent GW, with a vertex that adds the attraction between electrons and holes to its screening, and so removes most of plain QSGW's excess. A like method missed measured gaps by 0.3 eV on average over 101 crystals (Großmann and colleagues, 2025). Spin–orbit coupling and phonons, which both narrow gaps, are left out. Our DFT code calculates the first step and VASP the further cycles. Our own scripts extrapolate the first step in plane waves and k-points, add the cycles' change, corrected for their coarse mesh, and interpolate onto denser bands.", "caveats": ["The vertex's step is from 8 k-points, with 31 filled bands and 40 empty ones. The numerical error is about ±0.12 eV, its largest part from the vertex's bands and cycles."]}, "notes": ["QSGW with the vertex, by VASP on top of our DFT code's G₀W₀, on the structure that r²SCAN+rVV10 relaxed in our DFT code, without spin–orbit coupling or phonons. Starting from HSE06, the levels and orbitals are iterated in both G and the screening, first plainly and then with the attraction between electrons and holes in the screening.", "The attraction between electrons and holes makes the electrons screen more strongly, and that is what narrows the gap."], "structure": {"cell": {"a": 5.877, "c": 11.575}, "sites": [["Hg", "2a", 0, 0, 0], ["In", "2b", 0, 0, 0.5], ["In", "2c", 0, 0.5, 0.25], ["Se", "8g", 0.2217, 0.2674, 0.639]], "relaxed_in": "r²SCAN+rVV10", "starting_structure": "a measured one from the Crystallography Open Database"}, "values": {"band_gap_by_QSGW_with_the_vertex_in_eV": 1.79, "least_direct_gap_by_QSGW_with_the_vertex_in_eV": 1.79}, "notes_on_the_results": {"notes": ["Band gap by QSGW with the vertex: 1.79 eV, direct, at Γ.", "Between the two edge states HSE06 gives a gap of 1.45 eV, one step of GW from it gives 1.83, QSGW gives 1.97 and QSGW with the vertex gives 1.79.", "Spin–orbit coupling narrows r²SCAN's gap by 0.12 eV, which isn't included."], "on_the_method": {"uncertainty_of_the_calculation": {"band gap": "0.12 eV"}}}, "run_times": {"this_calculation": ["Our DFT code, G₀W₀@HSE06 quasiparticle energies with their ground state, 2 runs (7 atoms, 509 bands, 100 eV screening cutoff): 40 s (32 k-points) and 70 s (4×4×4 k-mesh) on 16 vCPUs.", "Our DFT code, G₀W₀@r²SCAN quasiparticle energies with their ground state, 3 runs (7 atoms, 4 k-points): from 26 s (509 bands, 100 eV screening cutoff) to 66 s (1,025 bands, 165 eV screening cutoff) on 4 vCPUs (Intel Xeon), summing to 2.2 min.", "Our DFT code, G₀W₀@r²SCAN quasiparticle energies with their ground state (7 atoms, 4 k-points, 1,966 bands, 260 eV screening cutoff): 16 s on 16 vCPUs (AMD EPYC).", "Our DFT code, r²SCAN+rVV10 single point with band energies (7 atoms, 128 k-points, bands at 11 k-points): 31 s on 4 vCPUs (Intel Xeon).", "Our DFT code, r²SCAN single point, 2 runs (7 atoms): 7 s (4×4×4 k-mesh) and 12 s (200 k-points) on 4 vCPUs (Intel Xeon).", "Our DFT code, r²SCAN single point with band energies, 2 runs (7 atoms, 4×4×4 k-mesh): 7 s (bands at 3 k-points) and 15 s (bands at 62 k-points) on 4 vCPUs (Intel Xeon).", "Our DFT code, r²SCAN+SOC single point with band energies (7 atoms, 4×4×4 k-mesh, with a search for the band edges over many further k-points): 8 s on 16 vCPUs (AMD EPYC)."]}}